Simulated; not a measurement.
{"formula": "WMo", "space_group": "Fd-3m", "property": "shifts of the vibrations at Γ with pressure", "method": {"name": "harmonic modes at Γ, from force constants by perturbation theory in r²SCAN, in cells with 2% less and more volume, with the shape and atoms relaxed", "program": "The DFT code, with our own scripts for the modes and their slopes", "known_error": "In our only test on a metal, Sb, the slope was nearly twice the measured one, while in 14 insulators without moments, half of 62 measured slopes, all under 10 cm⁻¹ per GPa, were met within 0.4."}, "notes": ["A Grüneisen parameter is −d ln ν/d ln V, and a slope is that times the frequency over the bulk modulus, both at zero pressure and 0 K.", "In our tests, two codes' Grüneisen parameters differed by up to 0.15 for lines above 170 cm⁻¹, and mostly by up to 0.4 for those from 90 to 150, and none under 90 was compared.", "The k-points can move a metal's low modes far: in our tests a denser mesh raised one by half in one metal, and made a large imaginary one real in another.", "The values leave out spin–orbit coupling."], "caution": "Some of these results are doubtful; see the notes after them.", "structure": {"origin_choice": 2, "cell": {"a": 6.32}, "sites": [["W", "8a", 0.125, 0.125, 0.125], ["Mo", "8b", 0.375, 0.375, 0.375]], "relaxed_in": "r²SCAN", "starting_structure": "an ordered model of a disordered alloy, made by putting other elements into a structure from the Materials Project or the Crystallography Open Database and relaxing it with the learned potential PET-OMat"}, "values": {"highest_mode_slope_cm-1_per_GPa": 1.4, "highest_mode_gruneisen_parameter": 1.89, "least_gruneisen_parameter_of_modes_from_50_cm-1": 1.69, "modes": [{"frequency_cm-1": 174, "symmetry": "T2g", "allowed_in": "Raman", "gruneisen_parameter": 2.04, "slope_cm-1_per_GPa": 1.2, "kinetic_energy_and_motion": "W 97%"}, {"frequency_cm-1": 207, "symmetry": "T1u", "allowed_in": "infrared", "gruneisen_parameter": 1.69, "slope_cm-1_per_GPa": 1.2, "kinetic_energy_and_motion": "Mo 66%, W 34%"}, {"frequency_cm-1": 218, "symmetry": "T2g", "allowed_in": "Raman", "gruneisen_parameter": 1.89, "slope_cm-1_per_GPa": 1.4, "kinetic_energy_and_motion": "Mo 97%"}], "bulk_modulus_GPa": 295}, "ground_state": {"method": "r²SCAN", "program": "dft", "energy_above_hull_meV_per_atom": 7, "magnetic_order": "none"}, "notes_on_the_results": {"notes": ["If it's really a metal, free electrons largely hide the infrared lines.", "A separate calculation of its harmonic spectrum, by frozen waves, found no imaginary mode at its own wavevectors.", "The remaining notes are on the crystal's structure and ground state.", "The crystal lies 7 meV per atom above another structure of this formula, one from OQMD in space group Pm-3m."]}, "run_times": {"this_property": ["r²SCAN relaxation in a fixed cell, 3 runs (4 atoms, 15×15×15 k-mesh, 1 step): 6 to 7 s each on 4 vCPUs (AMD EPYC), summing to 20 s.", "r²SCAN DFPT Γ-point phonons with their ground state, 3 runs (4 atoms, 15×15×15 k-mesh): 67 to 78 s each on 16 vCPUs (AMD EPYC), summing to 3.6 min.", "Together these used 60 vCPU-minutes."]}}